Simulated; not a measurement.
{"formula": "Hf6FeSi2", "space_group": "P-62m", "property": "relaxed structure and formation energy", "method": {"name": "r²SCAN", "program": "dft", "known_error": "On magnetic metals in our tests, it missed measured formation enthalpies by 0.08 eV per atom and volumes by 2% on average. Its competing phases and elements may have used any of our builds. Put on one zero, their energies agreed within 0.13 meV per atom in nine of ten, but about one magnetic run in fifty ended in another state."}, "notes": ["A learned potential took the relaxation's first steps, and DFT finished it. No distortion of lower symmetry was looked for, except any that an order of spins or orbitals brings, so the crystal may be unstable against one.", "The values with spin–orbit coupling rest on a further run, with no atom moved and the spins started along c. All the others leave it out.", "The hull is built from a list of measured and predicted phases of these elements, in the same method. Most of those were relaxed by a learned potential and then loosely by DFT, which in a few left the potential's cell as it was.", "In our tests the cohesive energies of 22 transition metals missed by 0.4 eV per atom on average, and a compound carries its elements' errors in proportion.", "The states at the Fermi level are averaged over about 0.1 eV.", "A label such as Hf1 counts that element's sites, in the structure's order.", "The formation energy is relative to hcp Hf, ferromagnetic bcc Fe and diamond Si.", "Our list of phases has no other structure of this formula, so none was compared.", "r²SCAN puts the magnetic metals Cr, Fe and Co too low in energy beside many of their compounds, so one that has been made can seem unstable, most of all where that element is among its competing phases. In our tests, the formation energies of CoSb, Co₂P, Zr₂Co, HfCo₂, FeGe, FeSi and Cr₃Si lay about 0.1 to 0.2 eV per atom above measured ones, but those of Pt's alloys with Cr or Fe (CrPt₃, FePt, FePt₃ and Fe₃Pt) lay about as far below.", "r²SCAN can give a metal moments that are too large, or that the real one lacks, and can choose the wrong order."], "values": {"formation_energy_eV_per_atom": -0.46, "energy_above_hull_meV_per_atom": 109, "cohesive_energy_eV_per_atom": 6.26, "band_gap_eV": 0.0, "states_at_fermi_level_per_eV_per_atom": 0.76, "unenhanced_sommerfeld_coefficient_mJ_per_K2_per_mol_of_atoms": 1.78, "density_g_per_cm3": 11.7, "volume_Å3_per_atom": 18.65, "magnetic_order": "ferromagnetic", "kind_of_order_is_decided_in_this_method": true, "net_moment_μB_per_formula_unit": 2.33, "formation_energy_with_spin_orbit_eV_per_atom": -0.466, "band_gap_with_spin_orbit_eV": 0.0, "states_at_fermi_level_with_spin_orbit_per_eV_per_atom": 0.77, "dimensions_of_bonding": 3, "is_polar": false, "nearest_neighbours_Å": {"Hf–Fe": 2.57, "Hf–Si": 2.81}, "neighbours": {"Hf1": "4 Si at 2.86 Å, 1 Fe at 3.01 Å and 8 Hf (2 at 3.08, 4 at 3.18 and 2 at 3.56 Å)", "Hf2": "2 Fe at 2.57 Å, 2 Si at 2.81 Å and 10 Hf at 3.08 to 3.56 Å", "Fe": "9 Hf (6 at 2.57 and 3 at 3.01 Å)", "Si": "9 Hf (3 at 2.81 and 6 at 2.86 Å)"}, "shortest_distances_of_other_pairs_Å": {"Fe–Fe": 3.56, "Si–Si": 3.56}, "lowest_mixture_of_other_formulas": [{"formula": "Hf2Si", "space_group": "I4/mcm", "share_of_atoms": 0.667, "formation_energy_eV_per_atom": -0.789, "structure_is_from": "the Materials Project"}, {"formula": "HfFe2", "space_group": "Fd-3m", "share_of_atoms": 0.167, "formation_energy_eV_per_atom": -0.256, "structure_is_from": "the Materials Project"}, {"formula": "Hf", "share_of_atoms": 0.167}], "energy_above_that_mixture_meV_per_atom": 109}, "structure": {"cell": {"a": 7.384, "c": 3.555}, "sites": [["Hf", "3f", 0.4079, 0, 0], ["Hf", "3g", 0.7483, 0, 0.5], ["Fe", "1a", 0, 0, 0], ["Si", "2d", "1/3", "2/3", 0.5]], "relaxed_in": "r²SCAN", "before_relaxation": {"source": "a calculated one from the Alexandria database", "space_group": "P-62m", "cell": {"a": 7.519, "c": 3.418}, "sites": [["Hf", "3f", 0.4071, 0, 0], ["Hf", "3g", 0.7484, 0, 0.5], ["Fe", "1a", 0, 0, 0], ["Si", "2d", "1/3", "2/3", 0.5]]}}, "run_times": {"relaxation_and_ground_state": ["The learned potential PET-OMat, first guess at the structure, which DFT may not use (9 atoms): 8 s on 4 vCPUs (AMD EPYC).", "r²SCAN single point, 15 runs: from 19 s (9 atoms, 63 k-points, spin-polarised) to 63 s (9 atoms, 672 k-points, spin-polarised) on 4 vCPUs, summing to 9.1 min.", "r²SCAN single point, 11 runs (spin-polarised): from 18 s (18 atoms, 162 k-points, light settings) to 2.6 min (36 atoms, 168 k-points) on 16 vCPUs (AMD EPYC), summing to 13 min.", "r²SCAN relaxation, 4 runs (spin-polarised): from 21 s (9 atoms, 275 k-points, 6 steps) to 2.7 min (36 atoms, 64 k-points, 5 steps) on 16 vCPUs (AMD EPYC), summing to 6.8 min.", "r²SCAN single point with band energies (9 atoms, 672 k-points, bands at 140 k-points, spin-polarised): 36 s on 16 vCPUs (AMD EPYC).", "r²SCAN single point with density of states (9 atoms, 128 k-points, 1,024-point k-mesh for the density of states, spin-polarised): 15 s on 16 vCPUs (AMD EPYC).", "r²SCAN+SOC single point with density of states (9 atoms, 128 k-points, 1,024-point k-mesh for the density of states): 40 s on 16 vCPUs (AMD EPYC).", "Together these used 6.2 vCPU-hours."]}}